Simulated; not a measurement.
{"formula": "Ca3Ni3Zn8", "space_group": "Immm", "property": "orbital make-up of the electronic states", "method": {"name": "r²SCAN, with Löwdin's projections of the states", "program": "our DFT code", "known_error": "In our tests on 61 crystals, our DFT code and VASP agreed within 0.05 eV on a centre and 1 point on a share nine times in ten, but another choice of orbitals often changes a share by 10 to 60% of itself, and typically moves a centre by 0.1 eV, or by 0.3 for an early metal's d and 0.7 for a metal's p."}, "notes": ["Our DFT code projects the states on free atoms' orbitals, made orthogonal by Löwdin's method, and our own script averages over energy, so counts and shares are approximate.", "A shell's centre is the mean energy of the middle 80% of its filled states, over all its element's atoms, and its marks are the means around their 10% and 90% points. Its count includes its share of the bonds, so a formally empty shell has one too.", "In our tests against measurement (in arXiv:1505.05245 and arXiv:2007.11150), r²SCAN put the d states of Zn and Cd 1.6 to 3.2 eV too high.", "Energies are from the Fermi level, and states are counted down to −12 eV, or −17 for Zn 3d. A shell may have gaps between its marks, so its centre is a mean and needn't be a level. Weight in a distant band can pull a mark far out, and the centre too.", "Densities of states are of both spins, and are converged to about 5%, except beside narrow peaks and in dips. Those at the Fermi level are averaged over about 0.1 eV, so beside a steep edge they take in its tail.", "The empty d shell of Ca is projected on for the shares, and not for the counts.", "The d shell of Ca is wide enough to take in part of the neighbours' states, so its weight at the Fermi level can be too high."], "caution": "Some of these results are doubtful; see the notes after them.", "structure": {"cell": {"a": 4.191, "b": 9.26, "c": 12.251}, "sites": [["Ca", "2a", 0, 0, 0], ["Ca", "4i", 0, 0, 0.3179], ["Ni", "2d", 0.5, 0, 0.5], ["Ni", "4h", 0, 0.2002, 0.5], ["Zn", "8l", 0, 0.2845, 0.1117], ["Zn", "8l", 0, 0.3517, 0.3322]], "relaxed_in": "r²SCAN", "starting_structure": "a calculated one from the Alexandria database"}, "values": {"filled_shells": {"Ni 3d": {"electrons_per_atom": 9.1, "centre_eV": -1.57, "lower_mark_eV": -2.6, "upper_mark_eV": -0.8}, "Zn 3d": {"electrons_per_atom": 10.0, "centre_eV": -7.42, "lower_mark_eV": -7.8, "upper_mark_eV": -7.0}}, "states_at_the_fermi_level_per_eV_per_atom": 0.5, "mean_states_per_eV_per_atom_in_ranges_from_the_fermi_level": {"−1.5 to 0 eV": 0.96, "−0.3 to 0 eV": 0.54, "0 to 0.3 eV": 0.43, "0 to 1.5 eV": 0.45}, "shares_at_the_fermi_level_percent": {"Ni 3d": 23, "Ca 3d": 21, "Zn 3d": 1, "the rest": 55}, "states_at_the_fermi_level_per_eV_per_atom_of_its_element": {"Ca 3d": 0.5, "Ni 3d": 0.53, "Zn 3d": 0.008}}, "ground_state": {"method": "r²SCAN", "program": "our DFT code", "energy_above_hull_meV_per_atom": 66, "magnetic_order": "none"}, "notes_on_the_results": {"notes": ["Within 1.5 eV of the Fermi level the density of states, per eV and atom and averaged over about 0.1 eV, is highest (1.91) at −1.35 eV. It stays above half of that from −2.08 to −0.93 eV, which reaches beyond those 1.5 eV. Within 1.5 eV of the Fermi level it is lowest (0.33) at the upper end of that range.", "The rest of the states lies in shells that aren't named, such as most elements' outer s, or in no orbital, as between the atoms. At the Fermi level it is so large that the named shells are a poor description. Most metals' empty p shells aren't projected on, so their neighbours' counts and shares take in part of that weight."]}, "run_times": {"this_property": ["Our DFT code, r²SCAN single point with density of states, 2 runs (14 atoms, 9×9×9 k-mesh, 17×17×17 k-mesh for the density of states): 2.6 to 2.8 min each on 16 vCPUs (Intel Xeon).", "Of these, the runs added for the analysis of the shells (methods run: r²SCAN) used 42 vCPU-minutes.", "Of these, the runs added for the analysis of the Fermi level (methods run: r²SCAN) used 44 vCPU-minutes.", "A calculation may also rest on runs that weren't added for it."]}}